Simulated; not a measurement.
{"film": "Mo2N", "face": "β-Mo₂N(001)", "precursor": "Mo((CH3)3CN)2(N(CH3)2)2", "co_reactants": ["(CH3)3CNH2"], "abbreviations": {"tmm": "trimethylenemethane, C4H6"}, "about": "A calculated cycle of thermal atomic layer deposition (ALD), in growth on one face of the film itself, so it says nothing of nucleation on another material. Its values are calculated, and use a measurement only where they say so. The precursor and the process may never have been tried, and volatility wasn't calculated. * marks an adsorbed species, (g) a gas and (s) a solid. Formulas show which atoms are joined, and no multiple bonds.", "caveat": "In rev-vdW-DF2's tests of this slab with Cl, CO and an adatom, a finer k-mesh than the energies' moved an energy of adsorption by up to 0.03 eV (1.3%), a wider cell (where the site was the same) by 0.01 eV (0.4%), and more held layers by 0.01 eV (0.6%), where the percentages are of those energies' mean size. In rev-vdW-DF2 3.5% of the bulk crystal's phonon modes are imaginary, down to 125i cm⁻¹, so it may distort, though this slab didn't. By that functional's static energies this ending would take up more N wherever the film is stable, so a lone fragment here binds to a face that would probably be partly covered. Vibrations are taken on a rigid slab, so by the reduced mass the stretch of a bond to one of its N, other than H's, can be a quarter or more too low. The film is taken to be this form of the crystal, though it may grow in another, or be amorphous.", "series": ["Thermal ALD on β-Mo₂N(001) with (CH3)3CNH2, in which the metal's precursor changes", "Thermal ALD on β-Mo₂N(001) from Mo((CH3)3CN)2(N(CH3)2)2, in which the co-reactant changes", "Thermal ALD from Mo((CH3)3CN)2(N(CH3)2)2 and (CH3)3CNH2, in which the film or its face changes"], "conditions": "Mo((CH3)3CN)2(N(CH3)2)2 at 10 Pa for 2 s, then (CH3)3CNH2 at 100 Pa for 10 s, each followed by 5 s in vacuum.", "method": {"slab": "The slab was cut from the crystal at rev-vdW-DF2's lattice (a = 4.244, c = 7.987 Å), and is 10.3 Å thick, with its lowest 67% of atoms held and Mo and N outermost. In rev-vdW-DF2 it had the lowest surface energy of 12 endings with the film's own formula, of 8 low-index faces that aren't polar, each in its smallest cell.", "dft": "Plane-wave PAW DFT in our DFT code. Each adsorbed fragment and each step was calculated alone on a slab about 11 to 14 Å wide. Learned potentials proposed poses and paths, and rev-vdW-DF2 gave the structures and the adsorbates' harmonic vibrations. r²SCAN+rVV10, optB88-vdW and RPBE are single points on those. optB88-vdW is close kin to rev-vdW-DF2, so their agreement shows little. RPBE has no dispersion, and can leave a molecule unbound on those structures, which acts as a false barrier to its landing, so its kinetics means little for bulky precursors.", "network": "The steps were listed by rule: the loss of each ligand, the scissions of small fragments, chosen transfers of H and of ligands, and the ways to volatile products. A step outside that list may be faster. A metal complex or silane that any of our cycles doses is taken only in the pose in which it lands, even where a step makes it on the face. Some have a form that is lower by 0.2 to about 2 eV, so such a step can be far too slow. A larger ligand breaks down only by the one or two routes that a rough search with the learned potential PET-MAD found easiest, and takes H in one order. That choice matters: for one Ru precursor, adding other cycles' carbon fragments cut the growth 7 to 600 times, and the precursor's own deposition thousands of times. On a nitride the metal can also take one NH3, or a fragment of it, which may have fewer H as ligands leave. It keeps that while its other ligands leave in one assumed order. The metal and its N then join a nitride as at a kink, bare or with one adsorbed O, or in the further run with one halogen, and nitrides can grow in every run. No N bridges two adsorbed metal atoms, and the slab's own N can be bonded to, but leaves only by way of the solid. An amine or a hydrazine gives the metal N only by breaking on the face. For crowding, species with only N, H and the metal count as a co-reactant's, whichever reactant brought their N.", "rates": "Harmonic transition-state theory, on the adsorbates' own modes less a saddle's lowest, with those under 50 cm⁻¹ raised to that, and ideal gases with their full entropy. There's no tunnelling, and equivalent paths count once. Diffusion and a molecule's landing in its adsorbed state are assumed to have no barrier. An atom joins or leaves a solid, with no barrier, as a bare adatom. On a flat face a lone one usually lies well above the solid, so the last ligand may leave more easily at a real step or island. A metal atom can also do so with one of the face's O, as at a kink, and in a further run with one halogen. Either can give etching, which may or may not be real. Where DFT's layers of a compound film's own elements, or of Al or Zn, gather into islands, atoms also pass straight between those and the solids, which can speed etching as well as growth, though a step's values are a lone adatom's. Other atoms first have to leave theirs.", "simulation": "Our own mean-field rate equations, with 15 sites a nm² and nothing fitted to measurements, ran from the clean face for up to 100 cycles. Residues can go on building up for thousands, so even a growth that isn't marked as still changing may later fall, or stop. By-products never return, one with a metal, Si or B but no C or H leaves no faster than its vapour pressure in that functional allows (where it isn't also a reactant, and the calculated solids and 100 Pa of O2 can make it up; RPBE's is often many powers of ten above the others', and can give false etching), and the face keeps its structure. In a cycle, residues stay on top and block the face, and a solid that their chemical potentials favour is only noted. The precursor was also run by itself, on the steps that all its cycles on this face share, and once more with its metal's carbides, nitrides, oxides and phosphides free to grow and one atomic layer of the film within reach. Any carbon of its own can also become graphite, with no barrier, in a third such run, and in no other. In those three its own O, and its N except on a nitride, are crowded as its other fragments are. No other solid has a surface of its own, so the model can miss the growth of an oxide that ends a real window. The cycles ended sooner only where they repeated exactly, or were very slow to integrate. Any others are marked as still changing if their deposit varied by over 5% plus 0.005 atoms a nm² in the last 30, unless they swing. A swing's mean can depend on the time steps. The metal and each calculated compound of the film's two elements can grow, with no barrier to nucleation or to mixing, though a bare metal atom reaches a compound only through its pure solid, and one atomic layer of the earlier film can react in each cycle, or in the whole of a reactant's run by itself. Many windows rest on that depth. Bare foreign adatoms that are under 1e-20 a site name no solid, unless the face also holds islands of them, or bare carbon chains.", "crowding": "A fragment's binding weakens as in DFT's layers of it, or of one with the same two or more atoms other than H, and steeply beyond the densest, which a small cell can make too sharp for a large ligand. Any other, and NH3, is raised by the layer's spreading pressure times its van der Waals footprint, and if it's volatile by at most its binding. Any attraction in DFT's layers is left out, unless single atoms gather into islands. A gas with a calculated vapour pressure counts as volatile above 1e-4 Pa, a sharp switch that can itself start or stop the growth. Only this cycle's own layers lend their curves, so another cycle on this face may crowd the same fragment differently. A molecule that may lie on top of the layer takes almost no room, so one that evaporates slowly can pile up past a layer. A metal complex's saddle is raised as its reactants are, and any other by the mean of its two sides. There are no hydrogen bonds between unlike species, so NH3 and H2O are hindered too much. In 5678 of our rev-vdW-DF2 calculations of a fragment or a saddle in a layer of another, made after this rule was chosen, the mean rise was 0.52 eV, and 0.80 eV by this rule, whose mean error was 0.50 eV (77% of the rises' mean size). 40% of those layers were of O, CO, Cl or F, and 75% on pure metals. A full layer can jam, since a step's products need their whole size in it, which can give a false lack of growth. Growth can be very sensitive to those sizes: making one residue 7% smaller cut one cycle's a hundredfold, and giving fragments that differ only in H their own sizes, in place of one, moved some onsets by over 200 K, in several functionals alike. The model also assumes that H crowds only H, that bare metal atoms crowd only each other, that a co-reactant's own O, N, halogen, Si, B, Al or Zn species crowd only each other (but for O beside a halide or oxide precursor), and that all the rest crowd each other. In DFT's layers those groups do crowd each other. The assumption stands in for a real layer's defects and for reactions on top of it, so the groups' amounts can add up to more than a real face holds. One further run has a single group. Where a layer was calculated in two cells, and its lone fragment binds more strongly in the wider one than in the narrower, that gain is left out, as is any smaller repulsion."}, "checks_against_measurements": ["This model missed our pass mark against published processes (70% of each outcome right, and temperatures within 50 K, better than guessing their median and 75% in order). So did an earlier version, whose cases guided its changes. It ran at its own doses, on flat faces, and is fitted to no case, but wasn't built blind to any. Growth counted, self-limited or not, at any temperature that the paper tried, unless one foreign solid stayed favoured. The figures are rev-vdW-DF2's. Its new cases are too few for a pass. Of 6 processes that grew the metal, it grew it in 3, but all of those are just old cases with one more dose. In 6 that grew an oxide or a nitride, it grew no metal, but nothing else either. For 7 precursors, its temperatures of decomposition were a mean 219 K from the published ones (42% of the absolute temperature; +162 K with its sign), or 120 K (23%; +40 K) if their carbon can become graphite, against 85 K for guessing their median. Many of the published ones are only upper bounds, and one is disputed. On the old cases, which are no test of the changes, it grew the metal in 19 of the 24 that did (RPBE in 4, and rev-vdW-DF2 in 2 if every adsorbate crowds every other), and wrongly in 3 of the 11 that didn't. It was off by 78 K (16%; +58 K) in 18 lowest reported temperatures of growth, against 47 K for guessing, and by 267 K (50%; +255 K) in 8 of decomposition, or 126 K (24%; +37 K) with graphite, against 86 K. Temperatures outside 50 to 650 °C count as those ends, and without graphite 9 of the 15 precursors didn't decompose below 650 °C. Most of the processes that grew the metal burn the ligands of Ru, Rh or Ir, and none confirms the model's growth from a chloride, or of a silicide or an aluminide.", "The model also missed our pass mark on published processes for Co, Cu, Ni, Pt, W and four nitrides, with no silicide or aluminide among them. They were listed beforehand, but the model was then changed after runs on closely related cycles, and a few weren't calculated. In rev-vdW-DF2 it grew the metal in 13 of 15 that did (7 if every adsorbate crowds every other, and 4 in RPBE), though two of those were only a Cu precursor's own decomposition. The count stayed at 13 until more of nitrogen's steps were added, which made it 14, but that came after these results had been seen, so the gain is no test. It grew the metal in just 2 of 12 more that had been set aside as poorer tests. It grew a conducting nitride in 2 of 10 that did, and only from 450 °C. Of 28 that gave an oxide, another nitride or nothing, it wrongly grew the conductor in 11 (4 with that crowding), and nothing in 14. With O₂ or O₃ as the only co-reactant, all 12 processes of Co, Cu, Ni and W really gave oxides, but it gave the metal in 7. It was off by a mean 122 K (23% of the absolute temperature; +89 K with its sign) in 11 lowest reported temperatures of growth, most of all on the nitrides, against 79 K for guessing their median. In 11 temperatures of decomposition, many only bounds and none on Cu or Ni, it was off by 264 K (51%; +264 K), or 135 K (26%; +84 K) with graphite, against 66 K. Those figures count as 650 °C the 2 that didn't grow below that, and the 7 that didn't decompose (1 with graphite).", "Against the tabulated enthalpies of 26 whole reactions of 12 precursors (halides, carbonyls and RuO₄), for each molecule of precursor, the mean absolute error was 1.57 eV (47% of the mean size) in rev-vdW-DF2, 1.59 (47%) in r²SCAN+rVV10, 1.94 (57%) in optB88-vdW and 1.76 (52%) in RPBE. Every one was too far uphill in every method, so the methods' spread doesn't show this error. VASP repeated three of them in all but RPBE, and was a further 0.05 to 0.36 eV uphill (2% to 13% of the error). In rev-vdW-DF2, 93 differences between them of over 0.3 eV (5.1 on average) were 15% off, and 95% had the right sign. So rev-vdW-DF2 missed our pass mark (0.5 eV and 15%). For 3 that burn two precursors' ligands, the mean absolute error was 5.53 eV (8.9% of the mean size) in rev-vdW-DF2, 4.46 (7.1%) in r²SCAN+rVV10, 5.67 (9.1%) in optB88-vdW and 4.88 (7.8%) in RPBE. So rev-vdW-DF2 missed our pass mark (the same).", "Against 15 barriers of small molecules on Ru, Rh, Ir and NiAl, derived from measurements (three are those of functionals that match molecular beams, one of them RPBE), the mean absolute error was 0.41 eV (46% of the mean size) in rev-vdW-DF2, 0.50 (55%) in r²SCAN+rVV10, 0.35 (39%) in optB88-vdW and 0.16 (18%) in RPBE. On average rev-vdW-DF2 put the 7 from the gas 0.56 eV (77%) too low, the 5 splittings on the surface 0.29 eV (31%) too low and the 3 recombinations 0.28 eV (22%) too high. In rev-vdW-DF2, 29 differences between them of over 0.2 eV (0.87 on average) were 58% off, and 86% had the right sign. So rev-vdW-DF2 missed our pass mark (0.2 eV and 25%, with differences under 50% off and 85% right in sign). RPBE met it. Trends between faces are barely tested. No measured case had a halogen, a precursor or a large ligand, or was on Mo or a silicide.", "Against 9 binding energies of H, O and small molecules on Ru, Rh and Ir, derived from measurements, the mean absolute error was 0.33 eV (29% of the mean size) in rev-vdW-DF2, 0.49 (43%) in r²SCAN+rVV10, 0.33 (29%) in optB88-vdW and 0.29 (25%) in RPBE. In rev-vdW-DF2, all of them were too strong. RPBE's error is mostly that of NH₃ and two alkanes, which it binds too weakly or not at all. In rev-vdW-DF2, 7 differences between them of over 0.2 eV (0.61 on average) were 25% off, and 100% had the right sign. So rev-vdW-DF2 missed our pass mark (0.2 eV and 25%, with differences under 50% off and 85% right in sign). Trends between faces are barely tested. No measured case had a halogen, a precursor or a large ligand, or was on Mo or a compound."], "this_network": {"fragments": 133, "steps": {"with a saddle": 246, "with no saddle on their lowest proposed path": 5, "with an estimated top": 9, "left out for want of a value": 1}, "layers": 14, "left_out": ["Mo((CH3)3CN)2(N(CH3)2)(NH3)* → Mo((CH3)3CN)2(HN(CH3)2)(NH2)*"]}, "how_steps_are_given": "Each functional's list is the reaction energy and the barrier (electronic, in eV), and log10 of the rate constant per second at 200, 300 and 400 °C. All are for the bare face, and count from reactants that lie apart, so crowding changes them. A rate is the constant times each reactant's coverage, and a landing's is for one site at its dose's pressure. The bonds and the prefactor are rev-vdW-DF2's, and the prefactor goes with the electronic barrier at 300 °C. The lists of fastest steps rank only scissions, chosen transfers and desorption, and not additions or most other reverse steps, which may be faster.", "cycle": {"simulation": "rev-vdW-DF2's at 400 °C", "outcome": "no growth of Mo2N, with solid C favoured", "route": "A closed route for one unit of film, which doesn't run at any useful rate. It's pieced together from the commonest steps in any of that simulation's cycles, with a preference for taking up a co-reactant and for ordinary by-products.", "net": {"reaction": "2 Mo((CH3)3CN)2(N(CH3)2)2(g) + 12 (CH3)3CNH2(g) → Mo2N(s) + 24 CH3CH2CH3(g) + 19/2 N2(g)", "electronic energy, and free energy at 200, 300 and 400 °C with each gas at 1 bar, in eV": {"rev-vdW-DF2": [-4.5, -20.42, -23.41, -26.34], "r²SCAN+rVV10": [-4.17, -20.1, -23.08, -26.01], "optB88-vdW": [-5.04, -20.97, -23.95, -26.88], "RPBE": [-11.78, -27.71, -30.69, -33.62]}, "agreement": "The functionals agree on the sign at 300 °C, where they differ by up to 7.61 eV, or 30% of its mean size."}, "doses": [{"dose": "Mo((CH3)3CN)2(N(CH3)2)2", "sum": "2 Mo((CH3)3CN)2(N(CH3)2)2(g) → Mo2N(s) + 22/3 CH3CH2CH3(g) + 2/3 CH2CC* + 7 N*", "steps": [{"step": "Mo((CH3)3CN)2(N(CH3)2)2(g) → Mo((CH3)3CN)2(N(CH3)2)2*", "times": "2", "rev-vdW-DF2": [-5.46, 0.0, 3.7, 3.6, 3.6], "r²SCAN+rVV10": [-6.24, 0.0, 3.7, 3.6, 3.6], "optB88-vdW": [-5.58, 0.0, 3.7, 3.6, 3.6], "RPBE": [-0.86, 0.0, 0.8, -0.7, -1.7]}, {"step": "Mo((CH3)3CN)2(N(CH3)2)2* → Mo((CH3)3CN)2(N(CH3)2)* + N(CH3)2*", "times": "2", "rev-vdW-DF2": [-0.13, 0.8, 5.7, 7.1, 8.1], "r²SCAN+rVV10": [-0.08, 0.83, 5.4, 6.8, 7.9], "optB88-vdW": [-0.1, 0.78, 5.9, 7.3, 8.2], "RPBE": [-0.64, 0.58, 8.0, 9.0, 9.7], "bonds_at_the_saddle": "Mo–N 3.65 Å", "log10_prefactor": 14.1}, {"step": "Mo((CH3)3CN)2(N(CH3)2)* → Mo((CH3)3CN)2* + N(CH3)2*", "times": "2", "rev-vdW-DF2": [-0.1, 0.7, 6.7, 7.9, 8.8], "r²SCAN+rVV10": [-0.11, 0.75, 6.2, 7.6, 8.5], "optB88-vdW": [-0.06, 0.66, 7.1, 8.3, 9.1], "RPBE": [-0.28, 0.59, 7.9, 8.9, 9.6], "bonds_at_the_saddle": "Mo–N 3.39 Å", "log10_prefactor": 14.1}, {"step": "Mo((CH3)3CN)2* → Mo(CH3C(CH2)(CH3)N)((CH3)3CN)* + H*", "times": "2", "rev-vdW-DF2": [0.0, 0.84, 5.1, 6.4, 7.4], "r²SCAN+rVV10": [0.04, 0.93, 4.2, 5.6, 6.7], "optB88-vdW": [0.06, 0.9, 4.5, 5.9, 6.9], "RPBE": [0.2, 1.0, 3.5, 5.1, 6.2], "bonds_at_the_saddle": "C–H 1.61 Å", "log10_prefactor": 13.8}, {"step": "Mo(CH3C(CH2)(CH3)N)((CH3)3CN)* → Mo((CH3)3CN)* + CH3C(CH2)(CH3)N*", "times": "2", "rev-vdW-DF2": [1.12, 1.52, -2.9, -0.2, 1.8], "r²SCAN+rVV10": [1.35, 1.64, -4.2, -1.2, 1.0], "optB88-vdW": [1.19, 1.55, -3.2, -0.4, 1.6], "RPBE": [1.27, 1.7, -4.9, -1.7, 0.5], "bonds_at_the_saddle": "Mo–N 2.79 Å", "log10_prefactor": 13.2}, {"step": "Mo((CH3)3CN)* → Mo(CH3C(CH2)(CH3)N)* + H*", "times": "2", "rev-vdW-DF2": [0.04, 0.85, 4.7, 6.0, 7.0], "r²SCAN+rVV10": [0.05, 0.92, 3.9, 5.4, 6.4], "optB88-vdW": [0.1, 0.91, 4.1, 5.5, 6.5], "RPBE": [0.31, 1.07, 2.4, 4.1, 5.3], "bonds_at_the_saddle": "C–H 1.60 Å", "log10_prefactor": 13.5}, {"step": "Mo(CH3C(CH2)(CH3)N)* → Mo* + CH3C(CH2)(CH3)N*", "times": "2", "rev-vdW-DF2": [0.23, 1.02, 2.3, 4.2, 5.5], "r²SCAN+rVV10": [0.43, 1.08, 1.6, 3.7, 5.1], "optB88-vdW": [0.26, 0.96, 2.9, 4.7, 5.9], "RPBE": [0.43, 0.86, 3.9, 5.5, 6.7], "bonds_at_the_saddle": "Mo–N 2.79 Å", "log10_prefactor": 13.1}, {"step": "CH3C(CH2)(CH3)N* → CH3C(CH2)CH3* + N*", "times": "4", "rev-vdW-DF2": [-0.37, 0.82, 5.5, 7.0, 8.1], "r²SCAN+rVV10": [-0.46, 0.89, 4.8, 6.5, 7.6], "optB88-vdW": [-0.38, 0.78, 6.0, 7.4, 8.4], "RPBE": [-0.25, 0.74, 6.4, 7.7, 8.7], "bonds_at_the_saddle": "C–N 2.22 Å", "log10_prefactor": 14.3}, {"step": "CH3C(CH2)CH3* → CH3C(CH2)CH2* + H*", "times": "4", "rev-vdW-DF2": [-0.39, 0.4, 9.5, 10.1, 10.4], "r²SCAN+rVV10": [-0.35, 0.46, 8.9, 9.5, 10.0], "optB88-vdW": [-0.34, 0.46, 8.9, 9.5, 10.0], "RPBE": [-0.27, 0.54, 8.1, 8.8, 9.4], "bonds_at_the_saddle": "C–H 1.56 Å", "log10_prefactor": 13.6}, {"step": "CH3C(CH2)CH2* → tmm* + H*", "times": "4", "rev-vdW-DF2": [-0.58, 0.27, 11.2, 11.5, 11.6], "r²SCAN+rVV10": [-0.53, 0.35, 10.4, 10.8, 11.1], "optB88-vdW": [-0.45, 0.4, 9.9, 10.4, 10.7], "RPBE": [-0.26, 0.57, 8.1, 8.9, 9.5], "bonds_at_the_saddle": "C–H 1.56 Å", "log10_prefactor": 13.9}, {"step": "tmm* → CH2C(CH)CH2* + H*", "times": "4", "rev-vdW-DF2": [-0.02, 0.61, 7.6, 8.5, 9.2], "r²SCAN+rVV10": [0.01, 0.62, 7.5, 8.4, 9.1], "optB88-vdW": [0.08, 0.67, 7.0, 8.0, 8.7], "RPBE": [0.07, 0.67, 7.0, 8.0, 8.7], "bonds_at_the_saddle": "C–H 1.66 Å", "log10_prefactor": 13.9}, {"step": "CH2C(CH)CH2* → CH2C(C)CH2* + H*", "times": "4", "rev-vdW-DF2": [-0.18, 0.19, 11.7, 11.9, 12.1], "r²SCAN+rVV10": [-0.1, 0.2, 11.6, 11.9, 12.1], "optB88-vdW": [-0.09, 0.25, 11.1, 11.5, 11.7], "RPBE": [-0.14, 0.21, 11.6, 11.8, 12.0], "bonds_at_the_saddle": "C–H 1.56 Å", "log10_prefactor": 13.6}, {"step": "CH2C(C)CH2* → CH2CC* + CH2*", "times": "4", "rev-vdW-DF2": [0.3, 1.59, -2.7, 0.2, 2.2], "r²SCAN+rVV10": [0.28, 1.64, -3.1, -0.2, 1.9], "optB88-vdW": [0.38, 1.58, -2.6, 0.3, 2.3], "RPBE": [0.46, 1.7, -3.8, -0.7, 1.4], "bonds_at_the_saddle": "C–C 2.20 Å", "log10_prefactor": 14.2}, {"step": "N(CH3)2* → CH3NCH2* + H*", "times": "4", "rev-vdW-DF2": [-0.66, 0.49, 8.9, 9.6, 10.0], "r²SCAN+rVV10": [-0.59, 0.54, 8.4, 9.1, 9.7], "optB88-vdW": [-0.51, 0.58, 8.0, 8.8, 9.3], "RPBE": [-0.36, 0.7, 6.7, 7.7, 8.4], "bonds_at_the_saddle": "C–H 1.48 Å", "log10_prefactor": 13.9}, {"step": "CH3NCH2* → CH3NCH* + H*", "times": "4", "rev-vdW-DF2": [-0.07, 0.37, 10.1, 10.6, 11.0], "r²SCAN+rVV10": [-0.01, 0.39, 9.8, 10.4, 10.8], "optB88-vdW": [-0.01, 0.38, 9.9, 10.5, 10.9], "RPBE": [0.0, 0.38, 9.9, 10.5, 10.9], "bonds_at_the_saddle": "C–H 1.74 Å", "log10_prefactor": 13.9}, {"step": "CH3NCH* → CH3NC* + H*", "times": "4", "rev-vdW-DF2": [0.0, 0.5, 9.0, 9.7, 10.3], "r²SCAN+rVV10": [0.07, 0.52, 8.8, 9.6, 10.2], "optB88-vdW": [0.11, 0.57, 8.2, 9.1, 9.8], "RPBE": [0.01, 0.49, 9.1, 9.8, 10.4], "bonds_at_the_saddle": "C–H 1.54 Å", "log10_prefactor": 14.2}, {"step": "CH3NC* → CN* + CH3*", "times": "4", "rev-vdW-DF2": [-0.23, 1.33, -0.1, 2.2, 3.9], "r²SCAN+rVV10": [-0.41, 1.33, -0.1, 2.2, 3.9], "optB88-vdW": [-0.26, 1.29, 0.3, 2.5, 4.1], "RPBE": [-0.08, 1.48, -1.6, 0.9, 2.8], "bonds_at_the_saddle": "N–C 1.95 Å", "log10_prefactor": 13.9}, {"step": "CN* → C* + N*", "times": "4", "rev-vdW-DF2": [-0.98, 1.95, -7.4, -3.8, -1.3], "r²SCAN+rVV10": [-0.88, 2.0, -7.9, -4.2, -1.6], "optB88-vdW": [-0.94, 1.92, -7.0, -3.5, -1.0], "RPBE": [-0.84, 1.89, -6.7, -3.2, -0.8], "bonds_at_the_saddle": "C–N 1.86 Å", "log10_prefactor": 13.4}, {"step": "CH2* → CH* + H*", "times": "4", "rev-vdW-DF2": [-0.59, 0.08, 12.5, 12.6, 12.6], "r²SCAN+rVV10": [-0.54, 0.08, 12.5, 12.6, 12.6], "optB88-vdW": [-0.54, 0.1, 12.3, 12.4, 12.5], "RPBE": [-0.53, 0.08, 12.5, 12.5, 12.6], "bonds_at_the_saddle": "C–H 1.48 Å", "log10_prefactor": 13.3}, {"step": "CH* → C* + H*", "times": "4", "rev-vdW-DF2": [-0.25, 0.51, 8.4, 9.2, 9.8], "r²SCAN+rVV10": [-0.2, 0.53, 8.3, 9.1, 9.7], "optB88-vdW": [-0.16, 0.57, 7.8, 8.7, 9.3], "RPBE": [-0.09, 0.61, 7.4, 8.4, 9.1], "bonds_at_the_saddle": "C–H 1.51 Å", "log10_prefactor": 13.8}, {"step": "CH3* + C* → CH3C*", "times": "4", "rev-vdW-DF2": [0.18, 0.96, 3.1, 4.9, 6.2], "r²SCAN+rVV10": [0.21, 1.03, 2.3, 4.3, 5.7], "optB88-vdW": [0.18, 0.97, 3.0, 4.8, 6.1], "RPBE": [0.09, 0.86, 4.2, 5.8, 7.0], "bonds_at_the_saddle": "C–C 2.03 Å", "log10_prefactor": 13.4}, {"step": "CH3C* → CH2C* + H*", "times": "4", "rev-vdW-DF2": [-0.2, 0.36, 10.1, 10.6, 11.0], "r²SCAN+rVV10": [-0.18, 0.38, 9.9, 10.5, 10.9], "optB88-vdW": [-0.14, 0.37, 9.9, 10.5, 10.9], "RPBE": [-0.11, 0.39, 9.7, 10.3, 10.7], "bonds_at_the_saddle": "C–H 1.71 Å", "log10_prefactor": 13.8}, {"step": "CH2C* + C* → CH2CC*", "times": "4", "rev-vdW-DF2": [0.71, 2.42, -11.8, -7.3, -4.1], "r²SCAN+rVV10": [0.67, 2.52, -12.8, -8.1, -4.8], "optB88-vdW": [0.64, 2.33, -10.8, -6.5, -3.4], "RPBE": [0.61, 2.18, -9.2, -5.1, -2.3], "bonds_at_the_saddle": "C–C 2.05 Å", "log10_prefactor": 14.0}, {"step": "CH2CC* + H* → CH2CCH*", "times": "22/3", "rev-vdW-DF2": [0.2, 0.45, 7.6, 8.5, 9.1], "r²SCAN+rVV10": [0.17, 0.41, 8.0, 8.8, 9.4], "optB88-vdW": [0.1, 0.42, 7.9, 8.8, 9.4], "RPBE": [0.13, 0.41, 8.0, 8.9, 9.4], "bonds_at_the_saddle": "C–H 1.55 Å", "log10_prefactor": 12.5}, {"step": "CH2CCH* + H* → CH2CCH2*", "times": "22/3", "rev-vdW-DF2": [0.0, 0.54, 6.7, 7.8, 8.6], "r²SCAN+rVV10": [-0.04, 0.53, 6.8, 7.9, 8.7], "optB88-vdW": [-0.05, 0.49, 7.2, 8.2, 8.9], "RPBE": [-0.06, 0.46, 7.6, 8.5, 9.2], "bonds_at_the_saddle": "C–H 1.73 Å", "log10_prefactor": 12.5}, {"step": "CH2CCH2* + H* → CH3CCH2*", "times": "22/3", "rev-vdW-DF2": [0.42, 0.67, 5.4, 6.7, 7.7], "r²SCAN+rVV10": [0.42, 0.69, 5.2, 6.6, 7.5], "optB88-vdW": [0.38, 0.64, 5.7, 6.9, 7.8], "RPBE": [0.33, 0.61, 6.0, 7.2, 8.1], "bonds_at_the_saddle": "C–H 1.62 Å", "log10_prefactor": 12.6}, {"step": "CH3CCH2* + H* → CH3CHCH2*", "times": "22/3", "rev-vdW-DF2": [0.13, 0.58, 6.2, 7.3, 8.2], "r²SCAN+rVV10": [0.07, 0.55, 6.4, 7.6, 8.3], "optB88-vdW": [0.07, 0.54, 6.6, 7.7, 8.4], "RPBE": [0.05, 0.54, 6.5, 7.6, 8.4], "bonds_at_the_saddle": "C–H 1.65 Å", "log10_prefactor": 12.4}, {"step": "CH3CHCH2* + H* → CH3CH2CH2*", "times": "22/3", "rev-vdW-DF2": [0.45, 0.79, 4.0, 5.7, 6.9], "r²SCAN+rVV10": [0.39, 0.84, 3.4, 5.2, 6.5], "optB88-vdW": [0.25, 0.67, 5.3, 6.7, 7.8], "RPBE": [-0.21, 0.4, 8.2, 9.1, 9.8], "bonds_at_the_saddle": "C–H 1.57 Å", "log10_prefactor": 12.6}, {"step": "CH3CH2CH2* + H* → CH3CH2CH3*", "times": "22/3", "rev-vdW-DF2": [0.06, 0.8, 4.2, 5.8, 6.9], "r²SCAN+rVV10": [0.07, 0.86, 3.6, 5.3, 6.4], "optB88-vdW": [-0.03, 0.78, 4.4, 5.9, 7.0], "RPBE": [-0.16, 0.79, 4.4, 5.9, 7.0], "bonds_at_the_saddle": "C–H 1.55 Å", "log10_prefactor": 12.8}, {"step": "CH3CH2CH3* → CH3CH2CH3(g)", "times": "22/3", "rev-vdW-DF2": [0.46, 0.46, 11.1, 11.8, 12.3], "r²SCAN+rVV10": [0.59, 0.59, 9.7, 10.7, 11.3], "optB88-vdW": [0.53, 0.53, 10.3, 11.2, 11.8], "RPBE": [-0.3, 0.0, 13.0, 13.1, 13.1], "log10_prefactor": 15.9}, {"step": "Mo* → Mo(s)", "times": "2", "reaction_energy_eV": {"rev-vdW-DF2": -2.04, "r²SCAN+rVV10": -2.27, "optB88-vdW": -1.96, "RPBE": -2.14}}, {"step": "2 Mo(s) + N* → Mo2N(s)", "reaction_energy_eV": {"rev-vdW-DF2": 0.17, "r²SCAN+rVV10": 0.2, "optB88-vdW": 0.15, "RPBE": 0.36}}]}, {"dose": "(CH3)3CNH2", "sum": "12 (CH3)3CNH2(g) + 2/3 CH2CC* + 7 N* → 50/3 CH3CH2CH3(g) + 19/2 N2(g)", "steps": [{"step": "(CH3)3CNH2(g) → (CH3)3CNH2*", "times": "12", "rev-vdW-DF2": [-1.59, 0.0, 5.0, 4.9, 4.9], "r²SCAN+rVV10": [-1.75, 0.0, 5.0, 4.9, 4.9], "optB88-vdW": [-1.67, 0.0, 5.0, 4.9, 4.9], "RPBE": [-0.46, 0.0, 4.8, 4.2, 3.8]}, {"step": "(CH3)3CNH2* → CH3C(CH2)(CH3)NH2* + H*", "times": "12", "rev-vdW-DF2": [-0.2, 0.65, 6.7, 7.6, 8.3], "r²SCAN+rVV10": [-0.24, 0.68, 6.3, 7.3, 8.0], "optB88-vdW": [-0.12, 0.73, 5.8, 6.9, 7.7], "RPBE": [0.09, 0.89, 4.0, 5.5, 6.5], "bonds_at_the_saddle": "C–H 1.53 Å", "log10_prefactor": 13.3}, {"step": "CH3C(CH2)(CH3)NH2* → CH3C(CH2)2NH2* + H*", "times": "12", "rev-vdW-DF2": [-0.38, 0.62, 7.8, 8.6, 9.2], "r²SCAN+rVV10": [-0.34, 0.66, 7.3, 8.2, 8.9], "optB88-vdW": [-0.25, 0.77, 6.2, 7.3, 8.1], "RPBE": [0.04, 0.97, 4.1, 5.5, 6.6], "bonds_at_the_saddle": "C–H 1.50 Å", "log10_prefactor": 14.0}, {"step": "CH3C(CH2)2NH2* → CH3C(CH)(CH2)NH2* + H*", "times": "12", "rev-vdW-DF2": [0.02, 0.65, 7.0, 8.0, 8.8], "r²SCAN+rVV10": [0.06, 0.67, 6.8, 7.9, 8.6], "optB88-vdW": [0.09, 0.66, 6.8, 7.9, 8.7], "RPBE": [0.12, 0.69, 6.5, 7.7, 8.5], "bonds_at_the_saddle": "C–H 1.80 Å", "log10_prefactor": 13.7}, {"step": "CH3C(CH)(CH2)NH2* → CH3C(C)(CH2)NH2* + H*", "times": "12", "rev-vdW-DF2": [-0.25, 0.28, 11.1, 11.5, 11.7], "r²SCAN+rVV10": [-0.13, 0.34, 10.5, 11.0, 11.3], "optB88-vdW": [-0.12, 0.38, 10.1, 10.7, 11.0], "RPBE": [-0.17, 0.33, 10.6, 11.1, 11.4], "bonds_at_the_saddle": "C–H 1.43 Å", "log10_prefactor": 14.0}, {"step": "CH3C(C)(CH2)NH2* → CH3C(C)CH2* + NH2*", "times": "12", "rev-vdW-DF2": [-0.51, 1.02, 4.6, 6.4, 7.6], "r²SCAN+rVV10": [-0.58, 1.08, 4.0, 5.9, 7.2], "optB88-vdW": [-0.54, 0.95, 5.4, 7.0, 8.2], "RPBE": [-0.4, 0.98, 5.1, 6.8, 8.0], "bonds_at_the_saddle": "C–N 2.31 Å", "log10_prefactor": 15.4}, {"step": "CH3C(C)CH2* → CH2C(C)CH2* + H*", "times": "12", "rev-vdW-DF2": [-0.52, 0.37, 9.9, 10.4, 10.7], "r²SCAN+rVV10": [-0.53, 0.41, 9.5, 10.0, 10.4], "optB88-vdW": [-0.45, 0.43, 9.4, 9.9, 10.3], "RPBE": [-0.38, 0.47, 8.9, 9.5, 10.0], "bonds_at_the_saddle": "C–H 1.54 Å", "log10_prefactor": 13.7}, {"step": "CH2C(C)CH2* → CH2CCH2* + C*", "times": "12", "rev-vdW-DF2": [-0.33, 1.94, -6.0, -2.5, -0.1], "r²SCAN+rVV10": [-0.33, 2.08, -7.5, -3.8, -1.2], "optB88-vdW": [-0.26, 1.95, -6.1, -2.6, -0.2], "RPBE": [-0.09, 2.0, -6.6, -3.1, -0.6], "bonds_at_the_saddle": "C–C 2.29 Å", "log10_prefactor": 14.5}, {"step": "NH2* → NH* + H*", "times": "12", "rev-vdW-DF2": [-0.28, 1.1, 2.9, 4.7, 6.0], "r²SCAN+rVV10": [-0.14, 1.23, 1.5, 3.5, 5.0], "optB88-vdW": [-0.21, 1.15, 2.4, 4.3, 5.6], "RPBE": [-0.09, 1.25, 1.4, 3.4, 4.9], "bonds_at_the_saddle": "N–H 1.34 Å", "log10_prefactor": 14.4}, {"step": "NH* → H* + N*", "times": "12", "rev-vdW-DF2": [-0.07, 1.09, 2.9, 4.7, 6.0], "r²SCAN+rVV10": [-0.04, 1.09, 2.9, 4.7, 5.9], "optB88-vdW": [-0.01, 1.12, 2.5, 4.4, 5.7], "RPBE": [0.01, 1.11, 2.6, 4.5, 5.8], "bonds_at_the_saddle": "N–H 1.45 Å", "log10_prefactor": 14.3}, {"step": "2 C* → C2*", "times": "4", "rev-vdW-DF2": [1.55, 3.41, -23.1, -16.8, -12.4], "r²SCAN+rVV10": [1.43, 3.4, -23.0, -16.7, -12.3], "optB88-vdW": [1.42, 3.37, -22.8, -16.5, -12.1], "RPBE": [1.42, 3.27, -21.7, -15.6, -11.3], "bonds_at_the_saddle": "C–C 1.93 Å", "log10_prefactor": 13.2}, {"step": "C2* + H* → CHC*", "times": "4", "rev-vdW-DF2": [-0.12, 0.95, 2.8, 4.6, 5.9], "r²SCAN+rVV10": [-0.04, 0.97, 2.5, 4.4, 5.7], "optB88-vdW": [-0.14, 0.93, 3.0, 4.8, 6.0], "RPBE": [-0.23, 0.91, 3.2, 4.9, 6.1], "bonds_at_the_saddle": "C–H 1.62 Å", "log10_prefactor": 12.9}, {"step": "CHC* + H* → CH2C*", "times": "4", "rev-vdW-DF2": [-0.39, 0.38, 7.8, 8.7, 9.2], "r²SCAN+rVV10": [-0.47, 0.32, 8.5, 9.2, 9.7], "optB88-vdW": [-0.46, 0.34, 8.2, 9.0, 9.5], "RPBE": [-0.58, 0.32, 8.5, 9.2, 9.7], "bonds_at_the_saddle": "C–H 1.72 Å", "log10_prefactor": 12.0}, {"step": "CH2C* + C* → CH2CC*", "times": "4", "values": "as above"}, {"step": "CH2CC* + H* → CH2CCH*", "times": "14/3", "values": "as above"}, {"step": "CH2CCH* + H* → CH2CCH2*", "times": "14/3", "values": "as above"}, {"step": "CH2CCH2* + H* → CH3CCH2*", "times": "50/3", "values": "as above"}, {"step": "CH3CCH2* + H* → CH3CHCH2*", "times": "50/3", "values": "as above"}, {"step": "CH3CHCH2* + H* → CH3CH2CH2*", "times": "50/3", "values": "as above"}, {"step": "CH3CH2CH2* + H* → CH3CH2CH3*", "times": "50/3", "values": "as above"}, {"step": "CH3CH2CH3* → CH3CH2CH3(g)", "times": "50/3", "values": "as above"}, {"step": "2 N* → N2*", "times": "19/2", "rev-vdW-DF2": [1.16, 2.63, -15.4, -10.5, -7.1], "r²SCAN+rVV10": [1.11, 2.58, -14.9, -10.0, -6.7], "optB88-vdW": [1.17, 2.56, -14.7, -9.9, -6.6], "RPBE": [1.05, 2.5, -14.0, -9.3, -6.1], "bonds_at_the_saddle": "N–N 2.15 Å", "log10_prefactor": 12.6}, {"step": "N2* → N2(g)", "times": "19/2", "rev-vdW-DF2": [1.45, 1.45, 1.8, 4.4, 6.2], "r²SCAN+rVV10": [1.52, 1.52, 1.1, 3.8, 5.7], "optB88-vdW": [1.38, 1.38, 2.6, 5.0, 6.8], "RPBE": [0.55, 0.55, 11.4, 12.3, 12.9], "log10_prefactor": 17.1}]}]}, "competing_reactions": {"fastest_steps_of_each_reactant_and_ligand": {"Mo((CH3)3CN)2(N(CH3)2)2*": [{"step": "Mo((CH3)3CN)2(N(CH3)2)2* → Mo((CH3)3CN)2(N(CH3)2)* + N(CH3)2*", "values": "as above"}, {"step": "Mo((CH3)3CN)2(N(CH3)2)2* → Mo(CH3C(CH2)(CH3)N)((CH3)3CN)(N(CH3)2)2* + H*", "rev-vdW-DF2": [-0.19, 0.73, 5.7, 6.8, 7.6], "r²SCAN+rVV10": [-0.18, 0.77, 5.2, 6.4, 7.2], "optB88-vdW": [-0.13, 0.82, 4.8, 6.0, 6.9], "RPBE": [0.02, 0.96, 3.2, 4.7, 5.8], "bonds_at_the_saddle": "C–H 1.55 Å", "log10_prefactor": 13.2}, {"step": "Mo((CH3)3CN)2(N(CH3)2)2* → Mo((CH3)3CN)2(CH3NCH2)(N(CH3)2)* + H*", "rev-vdW-DF2": [-0.1, 0.81, 5.5, 6.7, 7.6], "r²SCAN+rVV10": [-0.1, 0.85, 5.0, 6.4, 7.3], "optB88-vdW": [-0.02, 0.89, 4.6, 6.0, 7.0], "RPBE": [0.1, 0.98, 3.6, 5.2, 6.3], "bonds_at_the_saddle": "C–H 1.64 Å", "log10_prefactor": 13.8}, {"step": "Mo((CH3)3CN)2(N(CH3)2)2* → Mo((CH3)3CN)2(N(CH3)2)2(g)", "rev-vdW-DF2": [5.46, 5.46, -33.1, -23.0, -15.9], "r²SCAN+rVV10": [6.24, 6.24, -41.4, -29.8, -21.8], "optB88-vdW": [5.58, 5.58, -34.4, -24.1, -16.9], "RPBE": [0.86, 0.86, 13.0, 13.1, 13.1], "log10_prefactor": 25.0}], "(CH3)3CNH2*": [{"step": "(CH3)3CNH2* → CH3C(CH2)(CH3)NH2* + H*", "values": "as above"}, {"step": "(CH3)3CNH2* → (CH3)3CNH* + H*", "rev-vdW-DF2": [-0.25, 1.03, 3.9, 5.4, 6.5], "r²SCAN+rVV10": [-0.28, 1.08, 3.3, 5.0, 6.2], "optB88-vdW": [-0.18, 1.09, 3.2, 4.9, 6.1], "RPBE": [0.17, 1.24, 1.6, 3.5, 4.9], "bonds_at_the_saddle": "N–H 1.48 Å", "log10_prefactor": 14.5}, {"step": "(CH3)3CNH2* → (CH3)3CNH2(g)", "rev-vdW-DF2": [1.59, 1.59, 1.1, 3.9, 5.8], "r²SCAN+rVV10": [1.75, 1.75, -0.5, 2.5, 4.7], "optB88-vdW": [1.67, 1.67, 0.2, 3.2, 5.2], "RPBE": [0.46, 0.46, 13.0, 13.1, 13.1], "log10_prefactor": 17.9}], "(CH3)3CN*": [{"step": "(CH3)3CN* → CH3C(CH2)(CH3)N* + H*", "rev-vdW-DF2": [-0.08, 0.8, 5.5, 6.8, 7.7], "r²SCAN+rVV10": [-0.05, 0.85, 5.0, 6.3, 7.3], "optB88-vdW": [0.02, 0.88, 4.7, 6.1, 7.1], "RPBE": [0.13, 0.95, 3.9, 5.4, 6.5], "bonds_at_the_saddle": "C–H 1.50 Å", "log10_prefactor": 13.8}], "N(CH3)2*": [{"step": "N(CH3)2* → CH3NCH2* + H*", "values": "as above"}]}, "the_precursor_alone": {"about": "One dose and purge of the precursor on the clean face at 400 °C, in rev-vdW-DF2's simulation.", "gases_given_off_less_taken_up_per_nm2": {"H2(g)": 16, "CH3C(CH2)CH3(g)": 5.2, "HCN(g)": 5.2, "Mo((CH3)3CN)2(N(CH3)2)2(g)": -2.6}, "left_on_each_nm2": {"N*": 5.6, "C*": 5.2, "CN*": 0.071}, "one_of_its_routes": "Mo((CH3)3CN)2(N(CH3)2)2(g) → 1/2 Mo2N(s) + 2 CH3C(CH2)CH3(g) + 2 HCN(g) + 6 H2(g) + 2 C* + 3/2 N*", "steps": [{"step": "Mo((CH3)3CN)2(N(CH3)2)2(g) → Mo((CH3)3CN)2(N(CH3)2)2*", "values": "as above"}, {"step": "Mo((CH3)3CN)2(N(CH3)2)2* → Mo((CH3)3CN)2(N(CH3)2)* + N(CH3)2*", "values": "as above"}, {"step": "Mo((CH3)3CN)2(N(CH3)2)* → Mo((CH3)3CN)2* + N(CH3)2*", "values": "as above"}, {"step": "Mo((CH3)3CN)2* → Mo(CH3C(CH2)(CH3)N)((CH3)3CN)* + H*", "values": "as above"}, {"step": "Mo(CH3C(CH2)(CH3)N)((CH3)3CN)* → Mo((CH3)3CN)* + CH3C(CH2)(CH3)N*", "values": "as above"}, {"step": "Mo((CH3)3CN)* → Mo(CH3C(CH2)(CH3)N)* + H*", "values": "as above"}, {"step": "Mo(CH3C(CH2)(CH3)N)* → Mo* + CH3C(CH2)(CH3)N*", "values": "as above"}, {"step": "CH3C(CH2)(CH3)N* → CH3C(CH2)CH3* + N*", "times": "2", "values": "as above"}, {"step": "CH3C(CH2)CH3* → CH3C(CH2)CH3(g)", "times": "2", "rev-vdW-DF2": [1.43, 1.43, 2.5, 5.1, 6.9], "r²SCAN+rVV10": [1.68, 1.68, -0.2, 2.9, 5.0], "optB88-vdW": [1.44, 1.44, 2.4, 5.0, 6.8], "RPBE": [0.12, 0.12, 13.0, 13.1, 13.1], "log10_prefactor": 17.7}, {"step": "N(CH3)2* → CH3NCH2* + H*", "times": "2", "values": "as above"}, {"step": "CH3NCH2* → CH3NCH* + H*", "times": "2", "values": "as above"}, {"step": "CH3NCH* → CH3NC* + H*", "times": "2", "values": "as above"}, {"step": "CH3NC* → CN* + CH3*", "times": "2", "values": "as above"}, {"step": "CH3* → CH2* + H*", "times": "2", "rev-vdW-DF2": [-0.22, 0.64, 7.4, 8.4, 9.1], "r²SCAN+rVV10": [-0.15, 0.72, 6.7, 7.8, 8.6], "optB88-vdW": [-0.08, 0.7, 6.9, 8.0, 8.7], "RPBE": [0.0, 0.76, 6.2, 7.4, 8.3], "bonds_at_the_saddle": "C–H 1.70 Å", "log10_prefactor": 14.1}, {"step": "CH2* → CH* + H*", "times": "2", "values": "as above"}, {"step": "CH* → C* + H*", "times": "2", "values": "as above"}, {"step": "CN* + H* → HCN*", "times": "2", "rev-vdW-DF2": [0.22, 0.49, 7.1, 8.1, 8.7], "r²SCAN+rVV10": [0.22, 0.46, 7.4, 8.3, 9.0], "optB88-vdW": [0.14, 0.46, 7.4, 8.3, 9.0], "RPBE": [0.16, 0.44, 7.6, 8.5, 9.1], "bonds_at_the_saddle": "C–H 1.55 Å", "log10_prefactor": 12.4}, {"step": "HCN* → HCN(g)", "times": "2", "rev-vdW-DF2": [2.39, 2.39, -8.5, -4.1, -1.0], "r²SCAN+rVV10": [2.56, 2.56, -10.2, -5.5, -2.2], "optB88-vdW": [2.3, 2.3, -7.4, -3.2, -0.3], "RPBE": [1.51, 1.51, 0.9, 3.7, 5.6], "log10_prefactor": 17.0}, {"step": "2 H* → H2*", "times": "6", "rev-vdW-DF2": [0.37, 0.56, 6.6, 7.8, 8.6], "r²SCAN+rVV10": [0.29, 0.45, 7.8, 8.8, 9.4], "optB88-vdW": [0.26, 0.44, 7.8, 8.8, 9.4], "RPBE": [0.26, 0.42, 8.0, 8.9, 9.6], "bonds_at_the_saddle": "H–H 1.35 Å", "log10_prefactor": 12.7}, {"step": "H2* → H2(g)", "times": "6", "rev-vdW-DF2": [0.58, 0.58, 9.6, 10.5, 11.2], "r²SCAN+rVV10": [0.69, 0.69, 8.4, 9.5, 10.3], "optB88-vdW": [0.55, 0.55, 9.9, 10.7, 11.3], "RPBE": [0.33, 0.33, 12.3, 12.7, 13.0], "log10_prefactor": 15.6}, {"step": "Mo* → Mo(s)", "values": "as above"}, {"step": "2 Mo(s) + N* → Mo2N(s)", "times": "1/2", "values": "as above"}]}, "by_thermodynamics": {"about": "Each reactant's most favourable overall reaction by itself or with the film, whatever its rate, among the calculated solids and this network's gases, by rev-vdW-DF2's free energy at 300 °C.", "Mo((CH3)3CN)2(N(CH3)2)2": {"reaction": "27 Mo2N(s) + Mo((CH3)3CN)2(N(CH3)2)2(g) → 12 Mo2C(s) + 31 MoN(s) + 15 H2(g)", "electronic energy, and free energy at 200, 300 and 400 °C with each gas at 1 bar, in eV": {"rev-vdW-DF2": [-6.2, -15.53, -16.76, -17.99], "r²SCAN+rVV10": [-5.77, -15.1, -16.34, -17.57], "optB88-vdW": [-5.97, -15.3, -16.53, -17.77], "RPBE": [-1.0, -10.33, -11.56, -12.79]}, "agreement": "The functionals agree on the sign at 300 °C, where they differ by up to 5.20 eV, or 34% of its mean size."}, "(CH3)3CNH2": {"reaction": "9 Mo2N(s) + (CH3)3CNH2(g) → 4 Mo2C(s) + 10 MoN(s) + 11/2 H2(g)", "electronic energy, and free energy at 200, 300 and 400 °C with each gas at 1 bar, in eV": {"rev-vdW-DF2": [-1.06, -4.14, -4.53, -4.91], "r²SCAN+rVV10": [-0.79, -3.88, -4.26, -4.65], "optB88-vdW": [-1.09, -4.17, -4.56, -4.95], "RPBE": [0.55, -2.53, -2.92, -3.31]}, "agreement": "The functionals agree on the sign at 300 °C, where they differ by up to 1.64 eV, or 40% of its mean size."}}, "decomposition_in_the_gas": {"method": "Single points in Gaussian bases in our DFT code, on PBE0-D3(BJ) structures, for the single steps that a search with the learned potential OrbMol-v2 found likeliest. Saddles have transition-state theory's rates, and bonds that break without one a ceiling, from rejoining at every collision. The rates are for 10 Pa of the vapour in 100 Pa of N2, and are forward ones alone, so less is lost where the products rejoin. Surfaces, chains and routes of several steps aren't counted, and can be far faster. Against 5 measured rates of silanes' and aluminium alkyls' eliminations at high pressure, the rates were off by a mean factor of 18.1 in ωB97M-V, 19.8 in PBE0-D3(BJ) and 86.0 in r²SCAN-D4. As free-energy barriers, in ωB97M-V, 8 differences between them of over 0.2 eV (0.68 on average) were 29% off, and 100% had the right sign. So ωB97M-V missed our pass mark (tenfold, with differences under 50% off and 85% right in sign). No transition metal's rate was checked, nor the slowing at low pressure. These rates aren't in the simulation.", "Mo((CH3)3CN)2(N(CH3)2)2": {"fastest_at_400_°C": "Mo((CH3)3CN)2(N(CH3)2)2 → Mo(CH3C(CH3)N)((CH3)3CN)(N(CH3)2)2 + CH3", "log10 of a ceiling on the calculated channels' forward rate per second at 200, 300 and 400 °C": {"ωB97M-V": [-6.4, -2.9, 0.1], "PBE0-D3(BJ)": [-5.2, -2.0, 0.5], "r²SCAN-D4": [-5.2, -1.6, 1.5], "ωB97M(2)": [-6.3, -3.0, -0.6]}}, "(CH3)3CNH2": {"fastest_at_400_°C": "(CH3)3CNH2 → CH3C(CH3)NH2 + CH3", "log10 of a ceiling on the calculated channels' forward rate per second at 200, 300 and 400 °C": {"ωB97M-V": [-17.9, -11.6, -7.0], "PBE0-D3(BJ)": [-16.1, -9.9, -5.6], "r²SCAN-D4": [-13.8, -7.9, -3.9], "ωB97M(2)": [-18.6, -12.3, -7.6], "CCSD(T)": [-18.3, -11.8, -7.1]}}}}, "simulated_growth": {"about": "Simulated every 25 °C. Growth is the metal's atoms a nm² in the last cycle, and counts from 0.15. It's unlimited, as in chemical vapour deposition, if it's over 30 or if a dose of the precursor by itself still deposits over a quarter as much after 200 to 1,900 s of it, on the shared steps, which lack any traps or routes that this cycle's add. That deposit may then still be changing, by tenfold or more. What one reactant deposits otherwise is named at about that share, and etching is a net loss of the metal. Such rates assume an endless supply of gas. Self-limited growth needn't be saturated, since the cycle may clear the residues that stop a reactant by itself. A window is where growth is self-limited, the metal's share of the deposit is within 9 at.% of the film's, the precursor doesn't go on depositing with its residues, and no foreign solid is named. One is named only if it's favoured at the end of every dose (in unlimited growth, of the precursor's), among the elements and the incomplete set of compounds, nearly all binary, that were calculated. The face also has to hold over one atom a nm² of each of its foreign elements, even if only in whole ligands, so a solid may be favoured within a window too. Of several, the one that gains most for each of its atoms is named, though another may be more stable. All four functionals put every checked deposition from a halide, a carbonyl or RuO4 too far uphill, by about half of its enthalpy's mean size, so a lack of growth, or etching, may be false even where they agree.", "doubt": "On a nitride the model has only some of the states through which a real cycle may run, and the metal has to lose its halogens and organic ligands before it joins the film. That can decide the outcome, so a lack of growth may be false. The precursor's carbon has no sink in the model's main runs, so any that stays shuts the face, and limits the growth by assumption. A lack of deposition by the precursor alone, or a window's upper end, is therefore no sign that it's stable. In the other limit, if its carbon can also become graphite with no barrier, which may be too easy, the precursor alone first goes on depositing at 425 °C in rev-vdW-DF2. Only bare C atoms and chains become graphite, so any other fragments can jam the face, and delay that by over 100 K. Near or below the simulated amounts of C*, DFT's layers rebuild the face or react, so their saturation is unsure, and a real face may go on reacting.", "rev-vdW-DF2": {"outcomes": {"50 to 75 °C": "no growth of Mo2N, with solid MoC favoured", "100 to 650 °C": "no growth of Mo2N, with solid C favoured"}, "°C": [100, 150, 200, 250, 300, 350, 400], "Mo in a cycle": [0, 0, 0, 0, 0, 0, 0], "N in a cycle": [0, 0, 0, 0, 0, 0, 0], "Mo from the precursor alone, with no sink for its carbon": [0, 0, 0, 0, 0.027, 0, 0], "Mo from the precursor alone, if its residues can form solids, and its carbon graphite, with no barrier": [0, 0, 0, 0, 0, 0.0085, 0.11], "still_changing_in_the_last_cycle": "275 and 600 °C", "where_the_film_loses_almost_only_N,_which_can't_last": "550 to 575 °C", "C left in broken ligands by its first dose": [8.2, 8.1, 8.1, 8.1, 7.2, 5.0, 5.4], "at_400_°C_where_the_cycles_give_no_growth": {"left_on_each_nm2": {"N*": 5.6, "C*": 5.5, "CH2CC*": 0.2, "C2*": 0.068}, "most_limiting_step": "The face is still slowly filling with C, of which the doses remove less than they bring."}}, "r²SCAN+rVV10": {"outcomes": {"50 to 650 °C": "no growth of Mo2N, with solid C favoured"}, "°C": [100, 150, 200, 250, 300, 350, 400], "Mo in a cycle": [0, 0, 0, 0, 0, 0, 0], "N in a cycle": [0, 0, 0, 0, 0.0058, 0.0063, 0], "Mo from the precursor alone, with no sink for its carbon": [0, 0, 0, 0, 0, 0.027, 0], "Mo from the precursor alone, if its residues can form solids, and its carbon graphite, with no barrier": [0, 0, 0, 0, 0, 0, 0.018], "still_changing_in_the_last_cycle": "325 to 350 and 600 °C", "where_the_film_loses_almost_only_N,_which_can't_last": "550 to 575 °C", "C left in broken ligands by its first dose": [8.2, 8.3, 8.3, 8.3, 8.0, 6.3, 6.2], "at_400_°C_where_the_cycles_give_no_growth": {"left_on_each_nm2": {"N*": 5.6, "C*": 4.6, "CH2CC*": 1.6, "C2*": 0.066}, "most_limiting_step": "The face is still slowly filling with C, of which the doses remove less than they bring."}}, "optB88-vdW": {"outcomes": {"50 to 650 °C": "no growth of Mo2N, with solid C favoured"}, "°C": [100, 150, 200, 250, 300, 350, 400], "Mo in a cycle": [0, 0, 0, 0, 0, 0, 0], "N in a cycle": [0, 0, 0, 0.0063, 0, 0, 0], "Mo from the precursor alone, with no sink for its carbon": [0, 0, 0, 0, 0.015, 0, 0], "Mo from the precursor alone, if its residues can form solids, and its carbon graphite, with no barrier": [0, 0, 0, 0, 0, 0.007, 0.084], "still_changing_in_the_last_cycle": "275 and 575 °C", "where_the_film_loses_almost_only_N,_which_can't_last": "525 to 550 °C", "C left in broken ligands by its first dose": [8.1, 8.1, 8.1, 7.9, 6.3, 5.2, 5.5], "at_400_°C_where_the_cycles_give_no_growth": {"left_on_each_nm2": {"C*": 5.6, "N*": 5.6, "C2*": 0.19, "CH2CC*": 0.17}, "most_limiting_step": "The face is still slowly filling with C, of which the doses remove less than they bring."}}, "RPBE": {"outcomes": {"50 to 275 °C": "no growth of Mo2N", "300 to 650 °C": "no growth of Mo2N, with solid Mo2C favoured"}, "°C": [100, 150, 200, 250, 300, 350, 400], "Mo in a cycle": [0, 0, 0, 0, 0, 0, 0], "N in a cycle": [0, 0, 0, 0, 0, 0, 0], "Mo from the precursor alone, with no sink for its carbon": [0, 0, 0, 0, 0, 0, 0], "Mo from the precursor alone, if its residues can form solids, and its carbon graphite, with no barrier": [0, 0, 0, 0, 0, 0, 0], "still_changing_in_the_last_cycle": "450 °C", "where_the_film_loses_almost_only_N,_which_can't_last": "425 °C", "C left in broken ligands by its first dose": [0.15, 0.044, 0.017, 0.0078, 0, 0, 0], "at_400_°C_where_the_cycles_give_no_growth": {"left_on_each_nm2": {"N*": 5.7, "C*": 2.9}}}, "rev-vdW-DF2, if every adsorbate crowds every other": {"50 °C": "no growth of Mo2N, with solid MoC favoured", "75 to 650 °C": "no growth of Mo2N, with solid C favoured"}}, "one_simulated_cycle": {"about": "Cycle 100 of rev-vdW-DF2's simulation at 400 °C, on each nm². Only the largest amounts are given.", "doses": [{"dose": "Mo((CH3)3CN)2(N(CH3)2)2", "gases_given_off_less_taken_up": {}, "left_after_its_purge": {"N*": 5.6, "C*": 5.5, "CH2CC*": 0.2, "C2*": 0.068}, "change_in_solids": {}}, {"dose": "(CH3)3CNH2", "gases_given_off_less_taken_up": {}, "left_after_its_purge": {"N*": 5.6, "C*": 5.5, "CH2CC*": 0.2, "C2*": 0.068}, "change_in_solids": {}}]}, "simulated_window_up_to_400_°C": {"rev-vdW-DF2": "none", "r²SCAN+rVV10": "none", "optB88-vdW": "none", "RPBE": "none", "agreement": "No functional has one.", "rev-vdW-DF2, if every adsorbate crowds every other": "none", "rev-vdW-DF2, if the steps whose tops weren't found have no barrier": "none"}}